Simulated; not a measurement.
{"formula": "Nb4FeP", "space_group": "P4/mcc", "property": "magnetic ground state among collinear orders", "method": {"name": "r²SCAN", "program": "dft", "known_error": "On metals of V to Ni other than oxides and halides in our tests, it told rightly whether a magnet has a net moment or is an antiferromagnet in 82 of 96, made strong magnets' net moments 14% too large on average, and gave moments to 13 of 22 that have no magnetic order. Its competing phases and elements may have used one too. Put on one zero, their energies agreed within 0.13 meV per atom in nine of ten, but about one magnetic run in fifty ended in another state."}, "notes": ["The moments are spins alone, and a site's is that within a sphere whose radius is about 0.4 of its atom's shortest bond.", "Moments that are too large can reverse the polarisation's sign, as they do in iron.", "r²SCAN puts the magnetic metals Cr, Fe and Co too low in energy beside many of their compounds, so one that has been made can seem unstable, most of all where that element is among its competing phases.", "In our tests r²SCAN made most magnetic metals' net moments too large, a few by over half. A weak moment can be several times too large, and even a large one may not be real."], "caution": "Some of these results are doubtful; see the notes after them.", "structure": {"cell": {"a": 6.168, "c": 4.992}, "sites": [["Nb", "8m", 0.1622, 0.3378, 0], ["Fe", "2a", 0, 0, 0.25], ["P", "2c", 0.5, 0.5, 0.25]], "relaxed_in": "r²SCAN", "starting_structure": "a calculated one from the Materials Project"}, "values": {"magnetic_order": "ferromagnetic", "kind_of_order_is_decided_in_this_method": true, "net_moment_μB_per_formula_unit": 1.28, "magnetisation_T": 0.16, "site_moments_μB": {"Nb": -0.08, "Fe": 1.83}, "spin_polarisation_at_fermi_level_percent": -1, "list_of_orders": [{"order": "parallel spins", "energy_meV_per_magnetic_atom": 0}, {"order": "spins opposed in none of the Fe–Fe pairs at 2.50 Å and 1/4 at 6.17 Å", "energy_meV_per_magnetic_atom": 14.8}, {"order": "spins opposed in none of the Fe–Fe pairs at 2.50 Å and half at 6.17 Å", "energy_meV_per_magnetic_atom": 20}, {"order": "spins opposed in none of the Fe–Fe pairs at 2.50 Å and all at 6.17 Å", "energy_meV_per_magnetic_atom": 20}, {"order": "spins opposed in all of the Fe–Fe pairs at 2.50 Å and half at 6.17 Å", "energy_meV_per_magnetic_atom": 130}]}, "ground_state": {"method": "r²SCAN", "program": "dft", "energy_above_hull_meV_per_atom": 131}, "notes_on_the_results": {"notes": ["By their coarse meshes of k-points, the list's energies can be several meV off.", "The polarisation is averaged over about 0.1 eV, and is negative since it favours the minority spin.", "This is the lowest state found from 16 collinear starts. The list's distances and energies, per Fe, are from rougher runs with fewer k-points, on the structure relaxed from parallel spins. With the two compared states relaxed and with the full k-points, the best other state of short period lies 16.9 meV per Fe higher. An order that turns over less often, as with two layers up and two down, lies closer to parallel spins, at +14.3 meV per Fe with the full k-points, but isn't counted as the best other state. The list leaves out further states, from +74 up."]}}